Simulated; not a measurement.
{"formula": "Bi4(P2Se6)3", "space_group": "P-1", "property": "surface energy and band edges", "of": {"face": "(-1 1 1)", "termination": "6 Se, with Se at 0.44 Å beneath it as cut"}, "method": {"name": "r²SCAN+rVV10 on a slab, with HSE06 for the band edges that are marked so", "program": "dft", "known_error": "In our tests on ten faces, ionisation energies were on average 0.4 eV off in HSE06 and 0.8 in r²SCAN, and up to 1.1 and 1.7 too low (MgO), and seven faces' affinities 0.3 and 0.4 eV off on average, and up to 0.9 and 1.2; the surface energy is untested."}, "notes": ["The band edges are the crystal's own, and leave out the face's states in the gap.", "The slab is bare and stoichiometric. A learned potential (PET-OMat) chose its cut and starting positions, from which r²SCAN+rVV10 relaxed it, with its middle held. A reconstruction may have been missed.", "The remaining notes are on the crystal's structure and ground state.", "Without spin–orbit coupling, the gap in r²SCAN+rVV10 of a compound of Pb, Bi or Po can be far wider than the real one, as it is in PbTe and Bi₂Te₃.", "With spin–orbit coupling a gap in r²SCAN+rVV10 is usually too narrow, so it needn't be nearer the real one than the gap without."], "caution": "The crystal's structure or ground state is in some doubt; see the notes after the results.", "structure": {"cell": {"a": 6.796, "b": 12.261, "c": 17.899, "alpha": 93.81, "beta": 90.43, "gamma": 91.58}, "sites": [["Bi", "2i", 0.0211, 0.1001, 0.1128], ["Bi", "2i", 0.0664, 0.4673, 0.8108], ["Bi", "2i", 0.4317, 0.9721, 0.3103], ["Bi", "2i", 0.4704, 0.6053, 0.6158], ["P", "2i", 0.0525, 0.1647, 0.7716], ["P", "2i", 0.0611, 0.4894, 0.4423], ["P", "2i", 0.0732, 0.8248, 0.113], ["P", "2i", 0.4278, 0.4131, 0.1512], ["P", "2i", 0.4308, 0.0792, 0.4872], ["P", "2i", 0.4523, 0.7468, 0.8197], ["Se", "2i", 0.1168, 0.9888, 0.7494], ["Se", "2i", 0.1203, 0.3179, 0.4193], ["Se", "2i", 0.1432, 0.6553, 0.0835], ["Se", "2i", 0.155, 0.3782, 0.0861], ["Se", "2i", 0.1593, 0.4362, 0.6271], ["Se", "2i", 0.1725, 0.7771, 0.3009], ["Se", "2i", 0.1651, 0.0294, 0.4216], ["Se", "2i", 0.1677, 0.1043, 0.9519], ["Se", "2i", 0.1986, 0.7008, 0.7463], ["Se", "2i", 0.3009, 0.1887, 0.244], ["Se", "2i", 0.3144, 0.2706, 0.779], ["Se", "2i", 0.3273, 0.9396, 0.114], ["Se", "2i", 0.3344, 0.5949, 0.446], ["Se", "2i", 0.3514, 0.8501, 0.5869], ["Se", "2i", 0.3552, 0.5102, 0.9203], ["Se", "2i", 0.3643, 0.1668, 0.5938], ["Se", "2i", 0.3753, 0.5095, 0.258], ["Se", "2i", 0.3886, 0.8322, 0.9267]], "relaxed_in": "r²SCAN+rVV10", "starting_structure": "a measured one from the Crystallography Open Database", "slab": {"atoms": 168, "thickness_A": 17.0, "surface_cell": {"a": 13.85, "b": 19.1, "gamma": 83.8}}}, "values": {"surface_energy_J_per_m2": 0.29, "ionisation_energy_eV": 5.92, "electron_affinity_eV": 4.28, "ionisation_energy_hse06_eV": 6.19, "electron_affinity_hse06_eV": 4.14, "gap_at_face_eV": 1.47, "filled_surface_states_above_valence_top_eV": 0.17, "tensile_surface_stress_averaged_over_directions_N_per_m": 0.1, "outer_atoms_move_out_from_slab_middle_A": {"Se": {"least": -0.12, "greatest": 0.04}}}, "ground_state": {"method": "r²SCAN+rVV10", "program": "dft", "energy_above_hull_meV_per_atom": 0, "magnetic_order": "none"}, "notes_on_the_results": {"notes": ["The cut breaks 3.8 Bi–Se (2.97 to 3.26 Å) bonds per nm², besides 0.8 Bi–Se (3.29 Å) contacts, for the two new faces together.", "The values leave out spin–orbit coupling, which takes the crystal's gap from 1.64 to 1.25 eV, and can move both band edges.", "The remaining notes are on the crystal's structure and ground state.", "The ground state's band edges weren't searched for again with spin–orbit coupling, so its gap with that may be too wide."]}, "run_times": {"this_property": ["The learned potential PET-OMat, first guess at the structure, which DFT may not use (56 atoms): 15 s on 4 vCPUs (AMD EPYC).", "The learned potential PET-OMat, screening and relaxations of candidate slabs, 4 runs: from 3.8 min (at most 128 atoms, 1 face) to 8.6 min (at most 128 atoms, 14 faces) on 16 vCPUs, summing to 22 min.", "r²SCAN+rVV10 relaxation in a fixed cell (56 atoms, 6 k-points, cell with vacuum, 7 steps): 45 s on 16 vCPUs (AMD EPYC).", "r²SCAN+rVV10 single point, 2 runs (56 atoms): 4 s (6 k-points, cell with vacuum) and 4 s (12 k-points) on one H100 GPU.", "r²SCAN+rVV10 single point (56 atoms, 20 k-points): 2.5 min on 4 vCPUs (Intel Xeon 6975P-C).", "r²SCAN+rVV10 relaxation in a fixed cell, 7 runs (cell with vacuum): from 50 s (56 atoms, 3 k-points, 8 steps) to 11 min (112 atoms, 18 k-points, 6 steps) on 16 vCPUs (AMD EPYC), summing to 26 min.", "r²SCAN+rVV10 single point, 16 runs: from 16 s (56 atoms, 2 k-points, cell with vacuum) to 10 min (112 atoms, 32 k-points, cell with vacuum) on 16 vCPUs, summing to 48 min.", "r²SCAN+rVV10 single point with band energies, 5 runs: from 17 s (56 atoms, 6 k-points, bands at 1 k-point) to 14 min (112 atoms, 32 k-points, bands at 17 k-points, cell with vacuum) on 16 vCPUs, summing to 26 min.", "HSE06 single point with band energies (56 atoms, 4 k-points, bands at 3 k-points): 94 s on 32 vCPUs (AMD EPYC).", "HSE06 single point, 3 runs (cell with vacuum): from 53 s (56 atoms, 2 k-points) to 9.9 min (56 atoms, 6 k-points) on 16 vCPUs (AMD EPYC), summing to 15 min.", "Together these used 38 vCPU-hours and 7 s of an H100.", "These runs were for 4 cuts of its faces together."]}}